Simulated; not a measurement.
{"formula": "Pb2MnO4", "space_group": "P-42_1c", "property": "relaxed structure and ground state", "method": {"name": "HSEsol", "program": "dft", "in_general": "The crystal is relaxed with density functional theory in a plane-wave PAW code, using HSEsol, a hybrid of PBEsol with a quarter of exact exchange at short range, with spin. DFT starts from a learned potential's guess (PET-MAD or PET-OMat) where that lies near the starting structure, and from the starting structure too where the guess goes far. A few collinear magnetic orders are tried wherever a moment survives, and the relaxation keeps the starting symmetry unless such an order lowers it. All this is at 0 K, for perfectly ordered crystals, without zero-point energy, spin–orbit coupling, a Hubbard U or long-range dispersion forces. Here r²SCAN relaxes each crystal first and searches its magnetic orders. HSEsol then relaxes it again on a coarser k-mesh, and its energy is corrected to the usual mesh by the change that r²SCAN shows between the two. In HSE06, where we tested it, that leaves an error of about 2 meV per atom in an insulator, and up to 20 in a metal. Where both functionals give a crystal no moments and a gap of over 0.15 eV, and r²SCAN shows that the coarser mesh displaces its structure, that is corrected in the same way.", "caveats": ["Spin–orbit coupling, which is left out, may narrow this gap. In our tests on 186 insulators with lead, pooled over methods from PBE and r²SCAN to hybrids and G₀W₀, it took 0.3 eV off the gap in the median, and up to 1.4.", "HSEsol keeps HSE06's screening length, which HSE06's authors chose partly by its agreement with 13 solids' measured band gaps, and this crystal may have been among them."]}, "structure": {"cell": {"a": 12.735, "c": 5.063}, "sites": [["Pb", "8e", 0.0027, 0.3298, 0.2044], ["Pb", "8e", 0.0768, 0.1235, 0.7559], ["Mn", "8e", 0.1961, 0.7726, 0.7616], ["O", "8e", 0.0606, 0.7736, 0.8977], ["O", "8e", 0.0871, 0.189, 0.3456], ["O", "8e", 0.144, 0.7216, 0.4356], ["O", "8e", 0.1744, 0.2566, 0.9241]], "relaxed_in": "HSEsol", "starting_structure": "a measured one from the Crystallography Open Database", "before_relaxation": {"space_group": "P-42_1c", "cell": {"a": 12.773, "c": 5.142}, "sites": [["Pb", "8e", 0.007, 0.3308, 0.2039], ["Pb", "8e", 0.0776, 0.1221, 0.7563], ["Mn", "8e", 0.1959, 0.7719, 0.7633], ["O", "8e", 0.055, 0.772, 0.928], ["O", "8e", 0.082, 0.186, 0.38], ["O", "8e", 0.138, 0.713, 0.445], ["O", "8e", 0.165, 0.251, 0.945]]}}, "values": {"volume_Å3_per_atom": 14.66, "density_g_per_cm3": 8.63, "formation_energy_eV_per_atom": -1.414, "band_gap_eV": 2.41, "least_direct_gap_eV": 2.59, "magnetic_order": "antiferromagnetic", "net_spin_moment_μB_per_formula_unit": 0.0, "largest_atomic_spin_moment_μB": 2.54}, "measured": ["Measured at an unlisted temperature: a = 12.773 Å and c = 5.142 Å (Teichert and Müller-Buschbaum, Zeitschrift für anorganische und allgemeine Chemie, 1991; COD 2002499). The relaxed volume is 2.1% smaller. In the measured cell, the relaxed fractional coordinates put every atom within 0.20 Å of its measured place. One Mn atom's 6 nearest O in the measured crystal lie at a mean of 1.97 Å, and in the relaxed one the same atoms lie at a mean of 1.89 Å. One Pb atom's 3 nearest O in the measured crystal lie at a mean of 2.22 Å, and in the relaxed one the same atoms lie at a mean of 2.27 Å. Either the calculation or the measurement may be at fault, since published coordinates are often much less sure than the cell."], "notes_on_the_results": {"notes": ["Relaxed Pb₂MnO₄: space group P-42_1c, 56 atoms in the primitive cell, 14.66 Å³ per atom, 8.63 g/cm³", "Neighbours: Pb1 has 4 O (3 at 2.19 to 2.30 and 1 at 2.77 Å) [PbO₃ trigonal pyramid; 2 more O at 3.18 to 3.26 Å]. Pb2 has 5 O (3 at 2.24 to 2.30 and 2 at 2.71 to 2.76 Å) [2 more O at 3.08 to 3.10 Å]. Mn has 6 O at 1.86 to 1.91 Å [MnO₆ octahedron, angles 81 to 100°]. O1 has 1 Mn at 1.86 Å and 3 Pb (1 at 2.19, 1 at 2.30 and 1 at 2.71 Å). O2 has 1 Mn at 1.87 Å and 2 Pb at 2.21 and 2.24 Å. O3 and O4 have 2 Mn at 1.89 to 1.91 Å (99° apart) and 2 Pb (1 at 2.27 to 2.30 and 1 at 2.76 to 2.77 Å). The shortest Mn–Mn distance is 2.88 Å, Pb–Mn 3.24 Å and Pb–Pb 3.60 Å.", "DFT ends in this structure both from the starting structure and from a learned potential's guess. Those two relaxations were in r²SCAN, from whose result HSEsol went on.", "Formation energy: −1.414 eV per atom, from fcc Pb (space group Fm-3m), antiferromagnetic δ-Mn (space group Im-3m, not its usual form) and O₂ molecules.", "Magnetism: undecided, since the lowest states are too close to rank with confidence. One has a net moment of 0.7 μB per formula unit, and the results here are for another, which is antiferromagnetic, with no net moment. That doubt is from r²SCAN's search. Spins are opposed in all of the Mn–Mn pairs at 2.88 Å. The spins form alternating (001) layers, 2.5 Å apart. The moments within atomic spheres, whose radii are about 0.4 of each atom's shortest bond and so grow with it, are Mn ±2.54 μB. r²SCAN searched the magnetic orders from 24 collinear starts, and its best with opposed spins was then relaxed in HSEsol, as were parallel spins. In HSEsol it lies 1.7 meV per Mn below them. In r²SCAN itself, the best order with opposed spins lies 3.2 meV per Mn below parallel spins.", "r²SCAN had relaxed the crystal to 15.21 Å³ per atom.", "Band gap (HSEsol): 2.41 eV, indirect, from Γ to a point near k = (0, 0, 0.36). The least direct gap is 2.59 eV, at a point near k = (0, 0, 0.36). Spin–orbit coupling, which is left out, may narrow this gap. In our tests on 186 insulators with lead, pooled over methods from PBE and r²SCAN to hybrids and G₀W₀, it took 0.3 eV off the gap in the median, and up to 1.4. On this structure r²SCAN's gap is 1.82 eV, and its least direct gap is 1.94 eV. Here k is in the reciprocal axes of the conventional cell."]}, "run_times": {"this_calculation": ["The learned potential PET-OMat, first guess at the structure, which DFT may not use (56 atoms): 12 s on 4 vCPUs (AMD EPYC).", "r²SCAN single point, 29 runs (56 atoms, spin-polarised): from 16 s (8 k-points, light settings) to 4.6 min (72 k-points) on 16 vCPUs, summing to 23 min.", "r²SCAN single point, 4 runs (56 atoms): from 38 s to 1.8 min (both of those: 4 k-points, spin-polarised) on 4 vCPUs, summing to 5.0 min.", "r²SCAN relaxation, 4 runs (56 atoms, 12 k-points, spin-polarised): from 54 s to 2.4 min (both of those: 5 steps) on 16 vCPUs, summing to 5.7 min.", "HSEsol single point, 6 runs (56 atoms, 4 k-points, spin-polarised): 5.7 to 14 min each on 32 vCPUs, summing to 51 min.", "PBEsol+U single point, 3 runs (56 atoms, 4 k-points, spin-polarised): 2.5 to 2.6 min each on 4 vCPUs (Intel Xeon), summing to 7.6 min.", "HSEsol relaxation, 2 runs (56 atoms, 4 k-points, spin-polarised, 8 steps): 32 to 67 min each on 32 vCPUs (Intel Xeon).", "r²SCAN single point with band energies, 3 runs (56 atoms, 72 k-points, spin-polarised): from 2.3 min (bands at 21 k-points) to 3.4 min (bands at 51 k-points) on 16 vCPUs (Intel Xeon), summing to 8.1 min.", "HSEsol single point with band energies (56 atoms, 8 k-points, bands at 1 k-point, spin-polarised): 11 min on 32 vCPUs (AMD EPYC).", "Together these used 96 vCPU-hours."]}}